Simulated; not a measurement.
{"formula": "MnFeCl6", "space_group": "C2/m", "property": "refractive index and optical absorption", "method": {"name": "r²SCAN+U+rVV10 by independent particles, moved to HSE06's gap, without excitons, local fields, phonons or spin–orbit coupling", "program": "dft", "known_error": "We have no test on magnets, and in our tests on 54 other crystals with direct gaps over 1.2 eV, it missed the refractive index measured below the gap by 3% on average."}, "notes": ["HSE06 can hold up moments and open a false gap in a compound that is really a metal, as many with one d electron or a mixed valence are.", "The onsets share the error of HSE06's gap. In our tests on 44 magnetic insulators of 3d metals, HSE06 missed the measured gap, mostly an edge of absorption, by 0.7 eV on average, and was usually too wide.", "Coordinates of k are in the reciprocal axes of the conventional cell.", "The remaining notes are on the crystal's structure and ground state.", "In our tests on five chlorides and bromides, the gap in r²SCAN with a U was up to 1.5 eV too narrow.", "r²SCAN+U+rVV10 can choose the wrong magnetic order, or give one to a crystal that really has none."], "caution": "Some of these results are doubtful; see the notes after them.", "values": {"refractive_index_at_long_wavelengths": 2.17, "electronic_permittivity": 4.72, "refractive_index_at_589_nm": 2.5, "refractive_index_at_589_nm_by_polarisation": {"at 30° from a": 2.47, "along b": 2.48, "at 49° from c": 2.54}, "birefringence_at_long_wavelengths": 0.089, "birefringence_at_589_nm": 0.062, "abbe_number": null, "onset_of_direct_absorption_at_1_per_μm_eV": 1.92, "onset_above_band_gap_eV": 0.46, "onset_of_direct_absorption_at_10_per_μm_eV": 2.29, "direct_absorption_at_589_nm_per_μm": 2.2, "efficiency_of_an_ideal_solar_cell_0.5_μm_thick_by_direct_absorption_percent": 16.9}, "structure": {"cell": {"a": 5.985, "b": 10.565, "c": 5.992, "beta": 109.33}, "sites": [["Mn", "2a", 0, 0, 0], ["Fe", "2d", 0, 0.5, 0.5], ["Cl", "4i", 0.266, 0, 0.7386], ["Cl", "8j", 0.2355, 0.1535, 0.2399]], "relaxed_in": "r²SCAN+U+rVV10 (U = 1.7 eV on Mn and 2.5 eV on Fe)", "starting_structure": "a calculated one from the Alexandria database"}, "ground_state": {"method": "r²SCAN+U+rVV10", "program": "dft", "energy_above_hull_meV_per_atom": 52, "magnetic_order": "ferrimagnetic"}, "notes_on_the_results": {"notes": ["Every transition is moved up by 1.00 eV, which makes the least direct gap 1.85 eV, as in HSE06. The band gap in HSE06 is 1.45 eV, and without phonons nothing is absorbed between the two.", "The transition across r²SCAN+U+rVV10's least direct gap, at a point near k = (0, 0.29, 0), is forbidden or nearly so: its Kane energy 2|p|²/m is under 0.01 eV. No transition at that point up to 3.0 eV higher has a mean Kane energy of 1 eV.", "Some polarisation reaches 1 per μm at 1.89 eV, and at 1.98 eV all of them do, a spread of 0.09 eV. The first polarisation lies along b and the last along c, 90° apart.", "Up to 9 eV, the mean ε₂, smoothed by 0.1 eV, has peaks of 1.7 at 2.3 eV, 5.9 at 3.6 eV and 5.1 at 5.2 eV.", "Light of 589 nm lies above the direct gap, so the index there is the real part of a complex one, which we haven't tested and which can change fast with the wavelength. The mean index doesn't rise from 656 nm to 486, where it is 2.44 and 2.31, so it has no Abbe number.", "Sunlight (AM1.5G) offers 30.8 mA/cm² above the band gap of 1.45 eV, of which a film 500 nm thick on a mirror, with no reflection at its front, absorbs 16.2 by direct transitions. With only the radiative loss of a perfect absorber with that gap, a film's efficiency would be 16.9%. With so indirect a gap a real film also absorbs with a phonon's help, as silicon does, and could be far more efficient. That is as uncertain as the absorption near the edge.", "The shift exceeds the gap that it corrects, so the strength of the absorption near the edge is uncertain. Where that absorption is strong, the index is uncertain too, even at long wavelengths. In a magnet one shift for all transitions is crude, and those within an ion's own shell, which colour many such crystals, are missing. Local fields would lower the index and the absorption most for light polarised perpendicular to its layers. In our tests on four layered semiconductors, that index less the one within the layers was 0.2 to 0.6 too high, so a large birefringence may be half the real one, and a small one many times too small or of the wrong sign."]}, "run_times": {"this_property": ["HSE06 single point with band energies (8 atoms, 36 k-points, bands at 8 k-points, spin-polarised): 11 s on 16 vCPUs (AMD EPYC).", "r²SCAN+U+rVV10 single point with independent-particle optics (8 atoms, 216 k-points, 81 bands, k·p interpolation between the k-points, spin-polarised): 42 s on 16 vCPUs (Intel Xeon).", "r²SCAN+U+rVV10 single point with independent-particle optics (8 atoms, 216 k-points, 1 k-point for the optics, 23 empty bands, spin-polarised): 30 s on 16 vCPUs (Intel Xeon).", "Together these used 22 vCPU-minutes."]}}